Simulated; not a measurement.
{"material": "amorphous Al₆₄B₂₁Zr₁₅ oxynitride with 14% N", "nominal_atomic_percent": {"Al": 25.89, "B": 8.5, "N": 8.34, "O": 51.21, "Zr": 6.07}, "how_its_cells_were_made": "The learned potential PET-MAD-S 1.6 cooled 6 melts of about 100 atoms (starting temperature 3500 to 4200 K) at 96 to 120 K/ps, with its pressure corrected to DFT's, to 45% of their starting temperature, and then to 300 K in a few ps. VASP, in r²SCAN+rVV10 without spin, then relaxed each glass's atoms and volume at 0 K. Springs kept the hot anions from pairing. So fast a quench leaves more disorder than a real glass has, and the composition may really crystallise or unmix.", "cell": "Number 4 of 6. One cell's values scatter about the glass's.", "atoms_in_the_cell": {"Al": 25, "B": 9, "N": 8, "O": 51, "Zr": 6}, "structure": {"method": "A learned potential's quench, last relaxed in r²SCAN+rVV10 by our DFT code.", "cubic_cell_side_angstrom": 10.467, "positions_angstrom": {"Al": [[4.46, 9.85, 4.15], [2.52, 5.88, 0.72], [3.51, 8.74, 1.37], [3.36, 2.69, 0.4], [6.23, 1.22, 7.74], [2.97, 10.38, 9.39], [3.94, 4.59, 6.24], [3.37, 2.18, 7.82], [7.22, 10.27, 3.47], [6.37, 4.22, 4.14], [1.65, 1.88, 2.84], [0.38, 7.35, 1.16], [3.37, 0.03, 6.49], [6.29, 4.01, 0.73], [7.81, 1.94, 5.62], [6.62, 6.3, 7.45], [5.55, 9.12, 7.28], [5.14, 2.05, 2.33], [1.0, 1.0, 5.79], [0.43, 0.63, 0.86], [3.64, 7.32, 8.17], [0.73, 4.14, 5.01], [6.08, 7.4, 10.13], [2.13, 4.84, 8.76], [9.84, 5.82, 7.73]], "B": [[4.94, 6.24, 1.23], [7.76, 6.99, 4.84], [10.4, 3.18, 7.35], [4.86, 2.09, 5.2], [8.6, 4.66, 4.34], [2.4, 6.36, 5.5], [7.83, 4.72, 9.32], [9.05, 8.48, 3.07], [5.75, 3.85, 8.17]], "N": [[9.63, 9.99, 7.89], [6.09, 5.78, 0.58], [5.46, 7.6, 8.32], [8.12, 5.68, 8.37], [8.56, 8.02, 4.31], [0.06, 4.41, 6.71], [7.53, 5.63, 4.39], [5.5, 4.87, 7.25]], "O": [[8.17, 0.43, 4.82], [5.12, 2.62, 8.19], [5.09, 2.71, 0.58], [7.01, 10.0, 7.08], [0.74, 5.61, 1.28], [4.44, 9.24, 5.87], [1.17, 2.44, 4.47], [3.91, 10.03, 0.33], [7.82, 2.16, 7.36], [6.67, 3.92, 9.27], [0.5, 5.42, 9.1], [8.44, 9.51, 2.38], [6.06, 1.73, 5.86], [3.22, 2.21, 2.11], [0.1, 9.95, 5.28], [7.27, 7.36, 6.14], [3.76, 1.84, 6.07], [2.64, 8.8, 8.31], [6.2, 3.57, 2.53], [10.07, 7.91, 10.22], [0.68, 2.42, 1.33], [2.34, 4.1, 10.41], [7.08, 0.91, 9.35], [3.26, 6.41, 6.62], [3.88, 5.55, 1.76], [10.39, 2.94, 8.79], [2.97, 1.73, 9.48], [2.44, 0.04, 4.94], [7.23, 8.62, 10.38], [4.79, 7.63, 0.96], [2.35, 5.03, 5.07], [1.24, 10.27, 10.03], [1.03, 0.23, 2.49], [10.13, 7.48, 7.19], [7.97, 3.36, 4.59], [9.28, 0.8, 0.24], [4.75, 1.27, 3.96], [10.33, 8.1, 2.64], [2.12, 7.66, 1.07], [8.5, 4.3, 0.05], [3.28, 9.1, 3.06], [4.85, 3.64, 4.9], [4.58, 0.12, 7.97], [5.95, 9.19, 3.68], [2.84, 3.86, 7.52], [3.02, 6.23, 9.39], [10.22, 1.97, 6.67], [1.8, 7.4, 4.94], [9.9, 4.75, 4.01], [2.03, 0.83, 7.35], [6.56, 0.88, 2.14]], "Zr": [[1.35, 9.07, 3.92], [8.74, 9.15, 6.2], [0.03, 4.04, 0.2], [7.44, 10.38, 0.55], [0.46, 8.7, 8.69], [9.09, 1.24, 8.62]]}}, "density": {"method": "The volume that VASP's r²SCAN+rVV10 gave after the learned potential's quench.", "known_error": "It was 4% from the measured density (root mean square) in 45 oxide glasses and dense films.", "g_per_cm3": 3.25}, "thermal_conductivity": {"method": "Calculated by the harmonic theory of Allen and Feldman, in r²SCAN+rVV10 without spin, by our plane-wave PAW DFT code. That relaxed the cell's atoms again at its volume, to 0.003 eV/Å, and found its force constants by perturbation theory, at 500 eV and Γ. They were interpolated to 4×4×4 wavevectors, with the long-ranged forces of the Born charges. A mode's diffusivity sums its couplings to the others by the heat flux, and we gave that sum's delta function a Gaussian's standard deviation of 1.6 meV, which is four spacings of the lower half of the modes. The modes have Bose–Einstein statistics, and the structure is frozen at every temperature. Anharmonicity, the long free paths of sound waves, any electrons' heat and a film's interfaces are left out.", "known_error": "It usually reads low, and it failed its check on films. For about 55 bulk oxide glasses at room temperature, it gave a median 0.8 of the measured value, and 0.65 to 1.1 for eight in ten. About a quarter of those were measured as diffusivities, which we multiplied by our own heat capacities. For 19 oxide and nitride films the median was 0.8 too, but that range was 0.5 to 1.6, and it predicted the changes between one laboratory's films no better than assuming none. In–Zn and In–Ga–Zn oxides read 0.45 to 0.75, and no oxide of Hf or Zr could be checked. Other temperatures are nearly unchecked, and the cold values can be much lower still, as Si₃N₄'s was at 100 K.", "at_300_k_w_per_m_k": 1.02, "along_x_y_and_z_at_300_k_w_per_m_k": [0.996, 1.05, 1.0], "by_temperature_w_per_m_k": {"100 K": 0.445, "150 K": 0.656, "200 K": 0.814, "250 K": 0.931, "300 K": 1.02, "400 K": 1.13, "500 K": 1.19, "600 K": 1.23}}, "dielectric_response": {"method": "Perturbation theory in r²SCAN+rVV10 by our DFT code, on a shifted 2×2×2 mesh, with the ions' part from the harmonic modes at Γ. One soft mode can dominate that part in a cell.", "known_error": "These weren't themselves checked against measurements. In 356 oxide cells both constants were a median 2% above those of a method in VASP, whose static constant erred by about 25% against measured oxides. That one was 1.6 to 1.8 times too high for five of nine films with much La or Zr, and only 0.4 to 0.6 of the four highest measured constants, those of Nb₂O₅, SrTa₂O₆, LaLuO₃ and a bismuth borate.", "electronic_dielectric_constant": 3.13, "static_dielectric_constant": 8.61, "mean_born_charges_e": {"Al": 2.8, "B": 2.14, "N": -2.22, "O": -1.93, "Zr": 4.52}}, "run_times": ["r²SCAN+rVV10 relaxation, perturbation theory with a field and Allen–Feldman sums in our DFT code (99 atoms): 354 s on 16 vCPUs (AMD EPYC)."]}